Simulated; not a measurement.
{"formula": "KIO3", "space_group": "R3m", "property": "the electronic and static permittivities, Born charges and optical vibrations at Γ", "method": {"name": "a repeat of the dielectric response, starting from the crystal as relaxed in r²SCAN", "program": "VASP 6.6.1", "run_in": "r²SCAN", "the_first_calculation_was_run_in": "r²SCAN", "as_run": ["VASP calculated the response to a field from finite fields, and the vibrations at Γ from displacements in r²SCAN, for the crystal as our DFT code relaxed it."], "by_quantity": ["birefringence: r²SCAN, of the electrons alone, at long wavelengths; in size", "refractive index: r²SCAN, of the electrons alone, at long wavelengths"], "the_first_calculation_in_general": "Perturbation theory gives the electronic permittivity and, except in most magnets, the Born charges. Where it can't take the ground state's functional, another stands in. Harmonic vibrations give the ions' part. Against measurements, r²SCAN's electronic permittivity was typically 5% off (HSE06's 2%), at worst 31% high or 66% low, and the top frequency 3%. Across 120 crystals, r²SCAN's static permittivity was typically 4% off below 20, and 21% above. Our DFT code gives the electrons' response and force constants. A repeat uses VASP. Our own scripts take slopes where runs give only forces or Berry phases, impose symmetry and sum rules, find the modes, and apply Gonze and Lee's formulas.", "caveats": ["VASP's response to a field is on a fixed k-mesh, and unlike our DFT code's has no test of its own error.", "At room temperature the crystal is triclinic, so a measurement may be of that form and not of this one."]}, "notes": ["VASP calculated the response to a field from finite fields, and the vibrations at Γ from displacements in r²SCAN, for the crystal as our DFT code relaxed it.", "VASP's response to a field is on a fixed k-mesh, and unlike our DFT code's has no test of its own error. We set its finite fields up to 2.5 times as strong as those from which VASP warns of tunnelling."], "structure": {"cell": {"a": 6.241, "c": 7.949}, "sites": [["K", "3a", 0, 0, 0], ["I", "3a", 0, 0, 0.5044], ["O", "9b", 0.1484, 0.8516, 0.3964]], "relaxed_in": "r²SCAN", "starting_structure": "a calculated one from the Materials Project"}, "values": {"electronic_permittivity": 3.39, "static_permittivity": 9.3, "refractive_index": 1.842, "birefringence": 0.137, "lowest_optical_vibration_at_Γ_in_cm⁻¹": 85, "highest_vibration_at_Γ_without_the_longitudinal_shift_in_cm⁻¹": 743, "highest_vibration_at_Γ_with_the_longitudinal_shift_in_cm⁻¹": 801}, "notes_on_the_results": {"notes": ["Electronic permittivity ε∞, with the ions held: 3.56 in the plane of a and b and 3.06 along c, with a mean of 3.39. Well below the gap and above the vibrations, the mean gives a refractive index of 1.842, and the birefringence is 0.137, with the lower index for a field along c.", "Born charges in e, as means over directions: K +1.22, I +3.77 (principal values +3.02, +4.15 and +4.15), O −1.66 (principal values −3.08, −0.97 and −0.94). For a shift and a field along c they are +1.18, +3.02 and −1.40.", "Static permittivity, with the ions free and the cell held: 10.1 in the plane of a and b and 7.74 along c, with a mean of 9.33. Of the 5.94 that the ions add to the mean, 3.35 comes from the vibration at 85 cm⁻¹ (kinetic energy 79% K and 12% O), 1.16 from that at 88 cm⁻¹ (82% K and 12% I) and 0.69 from that at 702 cm⁻¹ (87% O and 13% I). The polar vibrations' mean frequency, weighted by what each adds and taken over inverse squares, is 98 cm⁻¹.", "Optical vibrations at Γ, without the longitudinal shift, in cm⁻¹: 85* (×2), 88*, 111, 166* (×2), 292* (×2), 339*, 702* (×2), 743*. Those marked * are infrared-active. The lowest one's kinetic energy is 79% K and 12% O, and the highest one's 92% O. With the field that a long polar wave brings, the highest frequency in any direction is 801 cm⁻¹, and that vibration's kinetic energy is 86% O and 13% I."]}, "run_times": {"this_calculation": ["VASP, r²SCAN finite-field permittivity and Born charges with their ground state (5 atoms, 5×5×5 k-mesh): 8.0 min on 16 vCPUs (Intel Xeon).", "VASP, r²SCAN forces in one displaced cell for Γ phonons, 8 runs (5 atoms, 196 k-points): 23 to 81 s each on 16 vCPUs, summing to 5.7 min.", "Together these used 3.6 vCPU-hours."]}}